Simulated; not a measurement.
{"formula": "Tl2AgICl6", "space_group": "C2/m", "property": "effective masses", "method": {"name": "r²SCAN+rVV10 without spin–orbit coupling or phonons, as the bare bands' conductivity masses, averaged over each edge's carriers at 300 K", "program": "The DFT code and BoltzTraP2 26.3.1", "known_error": "In our tests against HSE06 with spin–orbit coupling, r²SCAN's mean masses were 8% off for the electrons of 12 semiconductors and 13% off for the holes of nine, which were mostly too light."}, "notes": ["A carrier's mass is the harmonic mean over directions.", "The distance to the next band is the least at one k-point, among the states within 0.1 eV of the edge.", "Spin–orbit coupling on its heavy atoms can change the masses markedly.", "Coordinates of k are in the reciprocal axes of the conventional cell.", "The remaining notes are on the crystal's structure and ground state.", "r²SCAN+rVV10 puts Cu's and Ag's filled d levels too high, so such a compound's gap is typically 1 to 2 eV too narrow, and can close."], "caution": "The crystal's structure or ground state is in some doubt; see the notes after the results.", "values": {"electron_mass_mₑ": 0.49, "electron_masses_by_direction_mₑ": {"along b": 0.18, "at 4° from a": 2.4, "at 4° from the normal to the ab plane": 11}, "electron_density_of_states_mass_mₑ": 1.4, "effective_density_of_conduction_states_at_300_K_per_cm3": 4.2e+19, "conduction_bottom_at": "Γ", "distance_to_the_next_conduction_band_eV": 0.29, "hole_mass_mₑ": 0.41, "hole_masses_by_direction_mₑ": {"along b": 0.2, "at 12° from the normal to the bc plane": 0.62, "at 12° from c": 1.5}, "hole_density_of_states_mass_mₑ": 0.84, "effective_density_of_valence_states_at_300_K_per_cm3": 1.9e+19, "valence_top_at": "near k = (0.08, 0, 0.23)", "distance_to_the_next_valence_band_eV": 0.66}, "structure": {"cell": {"a": 10.543, "b": 10.493, "c": 6.876, "beta": 125.98}, "sites": [["Tl", "4g", 0, 0.2282, 0], ["Ag", "2c", 0, 0, 0.5], ["I", "2d", 0, 0.5, 0.5], ["Cl", "4h", 0, 0.2549, 0.5], ["Cl", "4i", 0.1456, 0, 0.9335], ["Cl", "4i", 0.2947, 0, 0.5832]], "relaxed_in": "r²SCAN+rVV10", "starting_structure": "a calculated one from the Alexandria database"}, "ground_state": {"method": "r²SCAN+rVV10", "program": "dft", "energy_above_hull_meV_per_atom": 93, "magnetic_order": "none"}, "notes_on_the_results": {"notes": ["The remaining notes are on the crystal's structure and ground state.", "The crystal's relaxation moved far from the starting structure.", "The crystal's relaxation began in space group Cm with 10 atoms in the primitive cell, and ended within 0.03 Å of the higher symmetry of space group C2/m."]}, "run_times": {"this_property": ["r²SCAN+rVV10 single point with band energies, 6 runs (10 atoms, 36 k-points): from 8 s (bands at 254 k-points) to 30 s (bands at 320 k-points) on 16 vCPUs, summing to 1.7 min.", "r²SCAN+rVV10 single point with band energies (10 atoms, 36 k-points, bands at 1 k-point): 15 s on 4 vCPUs (Intel Xeon).", "BoltzTraP2, band interpolation and Boltzmann transport (10 atoms, 3 bands, 808 irreducible k-points): 25 s on 4 vCPUs (Intel Xeon).", "Together these used 30 vCPU-minutes."]}}